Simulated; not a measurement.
{"formula": "Na3Sn2ClF6", "space_group": "R-3c", "property": "an insulator's optical gap, which is its quasiparticle gap less the exciton's binding", "method": {"name": "G₀W₀ with the Bethe–Salpeter equation, starting from the crystal as relaxed in r²SCAN", "program": "dft", "as_run": ["Optical gap by G₀W₀ and the Bethe–Salpeter equation, in the DFT code, from r²SCAN's states on its structure from r²SCAN. Spin–orbit coupling, phonons and the ions' screening are left out."], "by_quantity": ["optical gap: G₀W₀ and the Bethe–Salpeter equation, for the lowest exciton, which may be dark or indirect; estimated for the indirect exciton, with the direct one at 4.89 eV"], "in_general": "The lowest singlet exciton's binding energy is taken off G₀W₀'s gap from r²SCAN, which copper can make 1 eV too low. Spin–orbit coupling, phonons and the ions' screening are left out. The result missed 45 measured optical gaps above 3 eV by 0.4 eV on average, against HSE06's 0.8. It was 0.3 eV too high in d⁰ and f⁰ oxides under 5 eV, probably partly because our basis is incomplete, and averaged 0.3 too low above 5 eV. The DFT code calculates the quasiparticle levels and solves the equation. Our own scripts extrapolate both in k-points and basis, subtract the binding from the gap, and use the Wannier–Mott formula for an exciton that is too wide.", "caveats": ["No parameter was fitted to measurement, but r²SCAN is G₀W₀'s usual start here because it came nearest to measured gaps in tests, which may have included this crystal."]}, "notes": ["Optical gap by G₀W₀ and the Bethe–Salpeter equation, in the DFT code, from r²SCAN's states on its structure from r²SCAN. Spin–orbit coupling, phonons and the ions' screening are left out."], "structure": {"cell": {"a": 5.722, "c": 42.993}, "sites": [["Na", "6b", 0, 0, 0], ["Na", "12c", 0, 0, 0.1844], ["Sn", "12c", 0, 0, 0.1081], ["Cl", "6a", 0, 0, 0.25], ["F", "36f", 0.0434, 0.418, 0.3069]], "relaxed_in": "r²SCAN", "starting_structure": "a calculated one from the Materials Cloud three-dimensional crystals database, as copied in the data set Massive Atomic Diversity"}, "values": {"optical_gap_by_G₀W₀_and_the_Bethe–Salpeter_equation_in_eV": "4.69 (estimated for the indirect exciton, with the direct one at 4.89 eV)", "energy_of_the_lowest_direct_exciton_by_G₀W₀_and_the_Bethe–Salpeter_equation_in_eV": 4.89, "excess_of_the_least_direct_gap_over_the_band_gap_by_G₀W₀_before_the_exciton_in_eV": 0.2, "binding_energy_of_the_exciton_that_the_optical_gap_counts_in_eV": 1.08, "band_gap_by_G₀W₀_before_the_exciton_in_eV": 5.77, "is_found_to_have_a_dark_or_weak_lowest_exciton_with_no_bright_line_within_0.4_eV_(counted_as_no_if_its_brightness_isn't_calculated)": false}, "notes_on_the_results": {"notes": ["Band gap by G₀W₀: 5.77 eV, indirect, from the zone-boundary point k = (0, 0.5, 1) to a point near k = (0.32, 0.33, 1.12). The least direct gap is 5.97 eV, at a point near k = (0.27, 0.37, 0.93). Here k is in the reciprocal axes of the conventional cell.", "On r²SCAN's bands, all moved by one shift, the equation binds the lowest singlet exciton by 1.13 eV below the least direct gap, with an electronic permittivity of 2.61 in the random-phase approximation, after numerical corrections to the 1.10 and 1.11 eV that meshes of 25 and 50 k-points give. On G₀W₀'s own levels, by a run on a coarse mesh, that becomes 1.08 eV.", "The lowest singlet (2 states alike) is dark, with an oscillator strength under 0.0001 per nm³. It sets the optical gap all the same, since it can still absorb a little, by itself or with a phonon. The first bright line lies about 2.3 meV above it.", "Optical gap: 4.69 eV, with a numerical error of about 0.08 eV. That is an estimate of the indirect exciton's energy. Only the direct exciton is calculated, which lies at 4.89 eV, and the indirect one is taken to be bound as strongly. A compact exciton gains less from an indirect gap, so the real edge may lie somewhat higher. Light makes an indirect exciton only with a phonon, so absorption begins weakly.", "Spin–orbit coupling changes r²SCAN's gap by under 0.02 eV, which isn't included."], "on_the_method": {"caveats": ["Optical gap: 4.69 eV, with a numerical error of about 0.08 eV. That is an estimate of the indirect exciton's energy."], "uncertainty_of_the_calculation": {"optical gap": "0.08 eV"}}}, "run_times": {"this_calculation": ["G₀W₀@r²SCAN quasiparticle energies with their ground state, 2 runs (24 atoms, 4 k-points): 18 s (1,027 bands, 100 eV screening cutoff) and 45 s (1,113 bands, 105 eV screening cutoff) on 4 vCPUs (AMD EPYC).", "G₀W₀@r²SCAN quasiparticle energies with their ground state, 2 runs (24 atoms): 21 s (16 k-points, 1,027 bands, 100 eV screening cutoff) and 38 s (4 k-points, 2,076 bands, 165 eV screening cutoff) on 16 vCPUs.", "G₀W₀@r²SCAN quasiparticle energies with their ground state (24 atoms, 4 k-points, 3,989 bands, 260 eV screening cutoff): 1.7 min on 60 vCPUs (AMD EPYC).", "r²SCAN single point with band energies, 3 runs (24 atoms): from 8 s (32 k-points, bands at 2 k-points) to 13 s (100 k-points, bands at 1 k-point) on 4 vCPUs (AMD EPYC), summing to 30 s.", "r²SCAN single point with band energies, 2 runs (24 atoms, 100 k-points): 7 s (bands at 8 k-points) and 9 s (bands at 53 k-points) on 16 vCPUs (AMD EPYC).", "r²SCAN DFPT permittivity and Born charges with their ground state (24 atoms, 49 k-points, 240-point k-mesh for the field's response in a reduced basis): 6.5 min on 16 vCPUs (AMD EPYC).", "BSE@r²SCAN singlet and triplet excitons with their ground state and RPA screening, 5 runs (24 atoms): from 25 s (16 k-points, 28 valence and 11 conduction bands, 326 empty bands in the screening, 50 eV screening cutoff) to 2.1 min (50 k-points, 28 valence and 11 conduction bands, 326 empty bands in the screening, 50 eV screening cutoff) on 16 vCPUs, summing to 5.7 min.", "BSE@G₀W₀@r²SCAN singlet exciton with its quasiparticle energies and ground state (24 atoms, 25 k-points, 28 valence and 11 conduction bands, 923 empty bands in the screening, 100 eV screening cutoff): 7.3 min on 16 vCPUs (AMD EPYC).", "r²SCAN+SOC single point with band energies (24 atoms, 32 k-points, with a search for the band edges over many further k-points): 19 s on 16 vCPUs (AMD EPYC).", "Together these used 7.4 vCPU-hours."]}}